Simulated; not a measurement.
{"formula": "BiIrS", "space_group": "P2_13", "property": "Seebeck coefficient against doping and temperature", "of": {"carriers": "electrons"}, "method": {"name": "Boltzmann equation at a constant relaxation time, on r²SCAN's bands with spin–orbit coupling", "program": "The DFT code and BoltzTraP2 26.3.1", "known_error": "In our tests on 18 doped crystals with gaps under 1 eV in r²SCAN, it missed 76 measured coefficients by 24 μV/K in the median, and nine in ten by under 100."}, "notes": ["BoltzTraP2 interpolated the bands from 244 k-points that symmetry leaves distinct, and misses further points near the edges by about 3 meV.", "Each mass is that of one parabolic band with as many electrons and the same conductivity or Seebeck coefficient. Those are of the electrons alone, and count the undoped crystal's own among them.", "While one sign of carrier conducts, the coefficient depends on how the relaxation time changes with energy, and not on its length. The second set of values has scattering in proportion to the density of states, which in doped crystals missed measurements by more, nearly always falling short, and sometimes had the wrong sign.", "Doping only moves the Fermi level in the static crystal's bands, which is crude at 10²¹ per cm³. Phonon drag and polarons are left out, and whether the crystal can be so doped or so heated isn't calculated.", "The remaining notes are on the crystal's structure and ground state.", "Without spin–orbit coupling, the gap in r²SCAN of a compound of Pb, Bi or Po can be far wider than the real one, as it is in PbTe and Bi₂Te₃.", "With spin–orbit coupling a gap in r²SCAN is usually too narrow, so it needn't be nearer the real one than the gap without."], "caution": "Some of these results are doubtful; see the notes after them.", "structure": {"cell": {"a": 6.185}, "sites": [["Bi", "4a", 0.3711, 0.3711, 0.3711], ["Ir", "4a", 0.0217, 0.0217, 0.0217], ["S", "4a", 0.6175, 0.6175, 0.6175]], "relaxed_in": "r²SCAN", "starting_structure": "a calculated one from the Materials Project"}, "values": {"net_doping_per_cm3": [1e+18, 1e+19, 1e+20, 1e+21], "seebeck_coefficient_microvolt_per_K": {"300 K": [-548, -352, -175, -80], "600 K": [-664, -481, -291, -140], "900 K": [-40, -469, -358, -182]}, "seebeck_coefficient_with_scattering_by_density_of_states_microvolt_per_K": {"300 K": [-476, -280, -110, 18], "600 K": [-563, -381, -190, -41], "900 K": [56, -356, -256, -91]}, "conductivity_over_relaxation_time_1e18_per_ohm_m_s": {"300 K": [0.045, 0.45, 4.6, 32], "600 K": [0.038, 0.37, 3.6, 28], "900 K": [0.16, 0.33, 2.9, 25]}, "undoped_seebeck_coefficient_microvolt_per_K": {"600 K": 129, "900 K": 82}, "undoped_seebeck_coefficient_with_scattering_by_density_of_states_microvolt_per_K": {"600 K": 168, "900 K": 155}, "undoped_conductivity_over_relaxation_time_1e18_per_ohm_m_s": {"600 K": 0.0069, "900 K": 0.16}, "undoped_carriers_of_each_sign_per_cm3": {"600 K": 7.7e+16, "900 K": 2.3e+18}, "fermi_level_above_the_conduction_band_bottom_eV": {"300 K": [-0.1, -0.03, 0.04, 0.17], "600 K": [-0.26, -0.14, -0.02, 0.14], "900 K": [-0.39, -0.29, -0.11, 0.1]}, "conductivity_mass_in_electron_masses": {"300 K": [0.63, 0.63, 0.62, 0.88], "600 K": [0.76, 0.76, 0.79, 0.99], "900 K": [0.95, 0.95, 0.97, 1.1]}, "seebeck_mass_in_electron_masses": {"300 K": [1.5, 1.5, 1.7, 2.8], "600 K": [2.1, 2.1, 2.2, 2.8], "900 K": [2.5, 2.5, 2.5, 2.7]}, "highest_power_factor_over_relaxation_time_1e10_W_per_m_K2_s": {"300 K": 21, "600 K": 56, "900 K": 83}, "doping_at_that_power_factor_per_cm3": {"300 K": 1e+21, "600 K": 1e+21, "900 K": 1e+21}, "seebeck_coefficient_at_that_power_factor_microvolt_per_K": {"300 K": -80, "600 K": -140, "900 K": -182}, "with_a_coefficient_of_at_least_100_microvolt_per_K": {"highest_power_factor_over_relaxation_time_1e10_W_per_m_K2_s": {"300 K": 18}, "doping_at_that_power_factor_per_cm3": {"300 K": 4e+20}, "seebeck_coefficient_at_that_power_factor_microvolt_per_K": {"300 K": -100}}, "gap_of_these_bands_eV": 0.78}, "ground_state": {"method": "r²SCAN", "program": "dft", "energy_above_hull_meV_per_atom": 0, "magnetic_order": "none"}, "notes_on_the_results": {"notes": ["The undoped crystal's own electrons and holes change the coefficient by 10 μV/K or more up to 10¹⁸ per cm³ at 600 K and up to 10¹⁹ at 900 K, and the second set's often at heavier doping and lower temperature too. Those values hang on the gap, and on giving electrons and holes the same relaxation time. r²SCAN usually makes a gap too narrow. HSE06 gives these bands a gap of 1.20 eV.", "The bands have a gap of 0.78 eV, against a gap of 0.96 eV without spin–orbit coupling.", "Within 0.3 eV of their bottom, the conduction bands have minima at a point near k = (0.47, 0.47, 0.47) (one valley), at R (one valley, shared by 3 bands of one spin, 0.02 eV higher), at R (one valley, 0.16 eV higher), at a point near k = (0.22, 0.12, 0) (one valley, with one spin, 0.16 eV higher) and further off at other points. Here k is in the reciprocal axes of the conventional cell. Valleys with a barrier of under 15 meV between them count as one. Where the coupling parts the spins, a valley that is named for a point may lie beside it.", "The undoped values hang on the gap, and the coefficient above all on the assumption that electrons and holes have the same relaxation time. At 600 K they hold only for a perfect crystal, since a real one's defects can outnumber so few carriers. At 300 K the gap is too wide for the sums to give them.", "The highest power factor is sought among the dopings of 10¹⁷ to 10²¹ per cm³ that give the coefficient the carriers' own sign, and leave the Fermi level within 0.5 eV of the gap. At 300, 600 and 900 K it is still rising at one of those limits. At 300 K its coefficient is under 100 μV/K in size, so the carriers' own conduction of heat would leave a poor thermoelectric."]}, "run_times": {"this_property": ["r²SCAN+SOC single point with band energies, 3 runs (12 atoms, 54 k-points): from 24 s (bands at 22 k-points) to 79 s (bands at 125 k-points) on 16 vCPUs (AMD EPYC), summing to 2.9 min.", "r²SCAN+SOC single point with band energies (12 atoms, 54 k-points, bands at 2 k-points): 31 s on 4 vCPUs (AMD EPYC).", "BoltzTraP2, band interpolation and Boltzmann transport (12 atoms, 20 bands, 244 irreducible k-points): 17 s on 4 vCPUs (AMD EPYC).", "BoltzTraP2, band interpolation and search for valleys (12 atoms, 20 bands, 244 irreducible k-points): 12 s on 4 vCPUs (AMD EPYC).", "Together these used 50 vCPU-minutes."]}}